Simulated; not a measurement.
{"formula": "AlSiO3", "space_group": "P-31m", "property": "point defect", "of": {"defect": "O vacancy"}, "method": {"name": "DD-RSH-CAM supercell at one k-point, with the atoms held where r²SCAN left them after a search in PBEsol, and corrected for its size", "program": "VASP 6.6.1, with our DFT code for the band gap and the permittivities, and pydefect 0.10.1 for the correction", "known_error": "Seven anion vacancies' levels were 0.2 eV from measured ones on average."}, "notes": ["Charges from +2 to −4 were calculated, in a supercell of 80 atoms whose images lie 9.9 Å apart. There, at one mean-value k-point, away from Γ, VASP relaxed 20 defect structures with PBEsol, and then, with r²SCAN, the best at each charge that the defect held. A relaxation stops, often at its first step in the second functional, once it is predicted to gain under 4 meV more in the first or 8 meV in the second, and that gain is counted. One that runs out of steps may have up to 50 meV left. The size correction (after Kumagai and Oba) uses a static permittivity of 6.7 to 6.8 by axis.", "The remaining notes are on the crystal's structure and ground state.", "The gap in r²SCAN is typically 20 to 30% too narrow, by our tests."], "caution": "Some of these results are doubtful; see the notes after them.", "structure": {"cell": {"a": 4.712, "c": 5.587}, "sites": [["Al", "2c", "1/3", "2/3", 0], ["Si", "2e", 0, 0, 0.292], ["O", "6k", 0.33, 0, 0.1871]], "relaxed_in": "r²SCAN", "starting_structure": "a calculated one from the Alexandria database"}, "values": {"host_band_gap_eV": 8.77, "stable_charges": null, "transition_levels": [{"charges": "+2/+1", "above_valence_band_eV": 3.12, "below_conduction_band_eV": 5.65}, {"charges": "+1/0", "above_valence_band_eV": 3.54, "below_conduction_band_eV": 5.23}, {"charges": "0/-1", "above_valence_band_eV": 7.19, "below_conduction_band_eV": 1.58}, {"charges": "-1/-4", "above_valence_band_eV": null, "below_conduction_band_eV": null}]}, "ground_state": {"method": "r²SCAN", "program": "our DFT code", "energy_above_hull_meV_per_atom": 82, "magnetic_order": "none"}, "notes_on_the_results": {"notes": ["VASP then ran DD-RSH-CAM on seven of the defect's structures and on the perfect cell, with the atoms held. Those are the states that were stable in r²SCAN or might become so, and the hybrid hasn't tested any other charge. The valence-band top is the perfect cell's highest level, moved by r²SCAN's step from its k-point to the true top, and the gap of 8.8 eV is DD-RSH-CAM's by our DFT code. DD-RSH-CAM's share of exact exchange falls from 100% at short range to 34% at long range, which is the inverse of the crystal's electronic permittivity, and is half way between at 0.3 Å.", "The study in r²SCAN has these doubts. At a charge of −3, but for the move of the conduction-band bottom to HSE06's, electrons are bound hardly more deeply than in the perfect crystal, if at all, and may lie on the host. So that charge isn't counted. The closed shell at a charge of −2 came out unstable beside a stable open one, from whose structure it wasn't started. So a lower form or spin of it may have been missed, and its energy and levels aren't settled. Whether a charge more negative than −2 is stable isn't known, since that turns on an energy that this method can't give. The hybrid ran only on its structures, so a level beside a charge of −2 and −3 isn't settled here either.", "As the Fermi level rises through the gap, the defect's charge seems to go from +2 to +1, then 0, then −1, then −4. (+2/+1) lies 3.12 eV above the valence-band top and 5.65 eV below the conduction-band bottom. (+1/0) lies 3.54 eV above the valence-band top and 5.23 eV below the conduction-band bottom. (0/−1) lies 7.19 eV above the valence-band top and 1.58 eV below the conduction-band bottom. (−1/−4) isn't settled, and came out 7.81 eV above the valence-band top and 0.96 eV below the conduction-band bottom. It takes more than one electron at once (negative U), and there the charge −2 lies 0.35 eV higher and −3 lies 0.07 eV higher.", "Counting from the valence-band top, the study from r²SCAN's energies, in HSE06's gap of 6.8 eV, has (+2/+1) at 1.80 eV; (+1/0) at 2.25 eV; (0/−1) at 5.85 eV; (−1/−3) at 6.52 eV; (−3/−4) at 6.55 eV. That puts (+2/+1) 5.01 eV, (+1/0) 4.57 eV, (0/−1) 0.97 eV, (−1/−3) 0.29 eV and (−3/−4) 0.26 eV below HSE06's conduction-band bottom. Not all of that study's levels are settled.", "At a charge of 0, its nearest Si (at first 1.66 Å away) moves about 0.15 Å inwards, and its 2 nearest Al (at first 1.89 Å away) move about 0.05 Å outwards. At a charge of −1, with one unpaired electron and 75% of the atoms' spin on two Al, two Si and one O, its nearest Si (at first 1.66 Å away) moves about 0.15 Å inwards, and its 2 nearest Al (at first 1.89 Å away) move about 0.05 Å inwards. At a charge of +1, with one unpaired electron and 44% of the atoms' spin on one Si, its nearest Si (at first 1.66 Å away) moves about 0.1 Å outwards, and its 2 nearest Al (at first 1.89 Å away) move about 0.2 Å outwards. At a charge of +2, one Si atom nearby moves 1.1 Å away from the site, and then has 3 O at 1.62 to 1.97 Å. At a charge of −4, one Si atom nearby moves 1.8 Å, into the empty site, and then has 1 Si at 2.32 Å and 2 Al at 2.42 Å.", "At a charge of −3, DD-RSH-CAM leaves a force of 0.9 eV/Å, net of any in the perfect cell, on an atom of a localised state that misses being stable by 0.07 eV, so that state might gain up to some tenths of an eV by relaxing.", "At a charge of −4 it has in effect become Si on O's site beside a vacancy of Si. No barrier to that change was calculated, so a plain vacancy may persist, with other levels. Only the nearest neighbours are listed, so longer bonds may be left out.", "In the study in r²SCAN, the last electron at a charge of −1 is bound hardly more deeply, if at all, than one that traps itself in the perfect crystal, which gains 1.11 eV with its self-interaction avoided. So it may belong or pass to the host, and that charge may not be stable. In our tests on nine oxides of Zn, Cd or main-group metals, DD-RSH-CAM's gap was always wider than the measured one, by 0.7 eV on average. So this gap may be too wide, and levels may lie nearer one edge or both than is given."]}, "run_times": {"this_property": ["Our DFT code, r²SCAN DFPT permittivity and Born charges with their ground state (10 atoms, 100 k-points, further k-points of its own for the field's response): 8 s on 4 vCPUs (Intel Xeon Platinum 8488C).", "Our DFT code, RPA@r²SCAN dielectric matrix at one q-point with its ground state (10 atoms, 2×2×2 k-mesh, 964 empty bands, 150 eV screening cutoff): 10 s on 16 vCPUs (AMD EPYC).", "Our DFT code, DD-RSH-CAM single point (10 atoms, 4×4×4 k-mesh): 7 s on 16 vCPUs (AMD EPYC).", "Our DFT code, DD-RSH-CAM's screened stand-in single point with band energies (10 atoms, 4×4×4 k-mesh, bands at 5 k-points): 13 s on 16 vCPUs (AMD EPYC).", "Our DFT code, r²SCAN single point (10 atoms, 100 k-points): 5 s on 4 vCPUs (AMD EPYC).", "Our DFT code, HSE06 single point with band energies (10 atoms, 4×4×4 k-mesh, bands at 5 k-points): 12 s on 16 vCPUs (AMD EPYC).", "Our DFT code, r²SCAN single point with band energies (10 atoms, 6×6×6 k-mesh, bands at 4 k-points): 6 s on 4 vCPUs (AMD EPYC).", "Our DFT code, r²SCAN DFPT Γ-point phonons, permittivity and Born charges with their ground state (10 atoms, 100 k-points, further k-points of its own for the field's response): 13 s on 16 vCPUs (AMD EPYC).", "pydefect, finite-size charge corrections, 29 runs: 2 to 3 s each on 4 vCPUs (AMD EPYC), summing to 69 s.", "Its runs, timed or not, include those on the perfect crystal, and the semilocal search for the defect's structures."]}}